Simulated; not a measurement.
{"formula": "Li3CuSe2", "space_group": "Ibam", "property": "band gap", "method": {"name": "HSE06, without phonons or spin–orbit coupling, but for the values that name the coupling", "program": "dft", "known_error": "In our tests on 80 compounds of Cu or Ag, HSE06 missed the measured gap by 0.35 eV on average, and was usually too narrow."}, "notes": ["Coordinates of k are in the reciprocal axes of the conventional cell."], "structure": {"cell": {"a": 5.994, "b": 11.77, "c": 6.314}, "sites": [["Li", "4a", 0, 0, 0.25], ["Li", "8g", 0, 0.2665, 0.25], ["Cu", "4d", 0.5, 0, 0], ["Se", "8j", 0.2266, 0.1333, 0]], "relaxed_in": "r²SCAN", "starting_structure": "a calculated one, made by putting other elements into a structure from the Materials Project or the Crystallography Open Database and relaxing it with the learned potential PET-OMat"}, "values": {"band_gap_eV": 3.12, "gap_type": "indirect", "valence_top_at": "zone-boundary point k = (0.5, 0.5, 0)", "conduction_bottom_at": "Γ", "least_direct_gap_eV": 3.15, "least_direct_gap_at": "zone-boundary point k = (0, 1, 0)", "band_gap_with_spin_orbit_eV": 3.12}, "ground_state": {"method": "r²SCAN", "program": "dft", "energy_above_hull_meV_per_atom": 38, "band_gap_eV": 2.3, "magnetic_order": "none"}, "notes_on_the_results": {"notes": ["Spin–orbit coupling doesn't change the gap in r²SCAN on this structure, and so is taken not to change HSE06's."]}, "run_times": {"this_property": ["HSE06 single point with band energies (12 atoms, 48 k-points, bands at 2 k-points): 12 s on 16 vCPUs (AMD EPYC).", "r²SCAN+SOC single point with band energies (12 atoms, 48 k-points, with a search for the band edges over many further k-points): 13 s on 16 vCPUs (Intel Xeon).", "Together these used 6.7 vCPU-minutes.", "Of these, the runs added for a study of the band edges with spin–orbit coupling (methods run: r²SCAN+SOC) used 3.5 vCPU-minutes.", "A calculation may also rest on runs that weren't added for it."]}}